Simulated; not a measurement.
{"formula": "NaSn5Br12", "space_group": "C2/m", "property": "relaxed structure and formation energy", "method": {"name": "r²SCAN+rVV10", "program": "dft", "known_error": "On layered crystals in our tests, it missed measured formation enthalpies by 0.08 eV per atom and volumes by 1.9% on average. Its competing phases and elements may have used any of our builds. Put on one zero, their energies agreed within 0.13 meV per atom in nine of ten, but about one magnetic run in fifty ended in another state."}, "notes": ["A learned potential took the relaxation's first steps, and DFT finished it. No distortion of lower symmetry was looked for, except any that an order of spins or orbitals brings, so the crystal may be unstable against one.", "The values with spin–orbit coupling rest on a further run, with no atom moved and the spins started along c. All the others leave it out.", "The hull is built from a list of measured and predicted phases of these elements, in the same method. Most of those were relaxed by a learned potential and then loosely by DFT, which in a few left the potential's cell as it was.", "The states at the Fermi level are averaged over about 0.1 eV.", "A label such as Sn1 counts that element's sites, in the structure's order.", "The formation energy is relative to bcc Na, grey Sn and solid Br₂.", "Our list of phases has no other structure of this formula, so none was compared.", "Without a U, r²SCAN+rVV10 can turn an insulating oxide or halide with moments into a metal.", "r²SCAN+rVV10 can give a metal moments that are too large, or that the real one lacks, and can choose the wrong order."], "caution": "Some of these results are doubtful; see the notes after them.", "structure": {"cell": {"a": 7.316, "b": 12.752, "c": 12.832, "beta": 100.79}, "sites": [["Na", "2a", 0, 0, 0], ["Sn", "2d", 0, 0.5, 0.5], ["Sn", "4g", 0, 0.3322, 0], ["Sn", "4h", 0, 0.1664, 0.5], ["Br", "4i", 0.1213, 0, 0.3635], ["Br", "4i", 0.3028, 0, 0.8752], ["Br", "8j", 0.1212, 0.3331, 0.3649], ["Br", "8j", 0.2113, 0.1687, 0.1267]], "relaxed_in": "r²SCAN+rVV10", "before_relaxation": {"source": "a calculated one from the Alexandria database", "space_group": "C2/m", "cell": {"a": 7.512, "b": 13.075, "c": 13.889, "beta": 90.19}, "sites": [["Na", "2a", 0, 0, 0], ["Sn", "2d", 0, 0.5, 0.5], ["Sn", "4g", 0, 0.3332, 0], ["Sn", "4h", 0, 0.1666, 0.5], ["Br", "4i", 0.165, 0, 0.3782], ["Br", "4i", 0.3465, 0, 0.8869], ["Br", "8j", 0.1652, 0.3332, 0.3786], ["Br", "8j", 0.1728, 0.1723, 0.1133]]}}, "values": {"formation_energy_eV_per_atom": -0.86, "energy_above_hull_meV_per_atom": 71, "cohesive_energy_eV_per_atom": 2.87, "band_gap_eV": 0.0, "states_at_fermi_level_per_eV_per_atom": 0.45, "unenhanced_sommerfeld_coefficient_mJ_per_K2_per_mol_of_atoms": 1.05, "density_g_per_cm3": 4.45, "volume_Å3_per_atom": 32.66, "magnetic_order": "ferromagnetic", "kind_of_order_is_decided_in_this_method": false, "net_moment_μB_per_formula_unit": 0.98, "formation_energy_with_spin_orbit_eV_per_atom": -0.85, "band_gap_with_spin_orbit_eV": 0.0, "states_at_fermi_level_with_spin_orbit_per_eV_per_atom": 0.45, "dimensions_of_bonding": 2, "is_polar": false, "nearest_neighbours_Å": {"Sn–Br": 2.89, "Na–Br": 2.95}, "neighbours": {"Na": "6 Br (4 at 2.95 and 2 at 2.97 Å) [NaBr₆ octahedron, angles 86 to 94°]", "Sn1 and Sn3": "6 Br at 2.98 to 2.99 Å [SnBr₆ octahedron]", "Sn2": "6 Br (2 at 2.89 and 4 at 2.90 Å) [SnBr₆ octahedron, angles 85 to 94°]", "Br1 and Br3": "3 Sn at 2.98 to 2.99 Å", "Br2 and Br4": "2 Sn at 2.89 to 2.90 Å and 1 Na at 2.95 to 2.97 Å"}, "lowest_mixture_of_other_formulas": [{"formula": "SnBr2", "space_group": "Pnma", "share_of_atoms": 0.75, "formation_energy_eV_per_atom": -0.832, "structure_is_from": "the Materials Project"}, {"formula": "Na2SnBr6", "space_group": "P2_1/c", "share_of_atoms": 0.25, "formation_energy_eV_per_atom": -1.226, "structure_is_by_analogy": true}], "energy_above_that_mixture_meV_per_atom": 71}, "notes_on_the_results": {"notes": ["Through its 6 Br, Na shares edges with 6 Sn. Through their 6 Br, Sn1 and Sn3 each share edges with 6 Sn. Through its 6 Br, Sn2 shares edges with 3 Na and 3 Sn.", "The strongest bonds, judged by their lengths, form layers, and the shortest contact between those is Br–Br at 3.86 Å.", "The magnetic order is undecided, since the lowest states are too close to rank with confidence.", "Its Fermi level lies about 0.2 eV below a gap of about 1.9 eV, with 1 hole between them for every 18 atoms."]}, "run_times": {"relaxation_and_ground_state": ["The learned potential PET-MAD, first guess at the structure, which DFT may not use (18 atoms): 9 s on 4 vCPUs (Intel Xeon).", "r²SCAN+rVV10 single point, 11 runs: from 9 s (18 atoms, 40 k-points, light settings) to 51 s (36 atoms, 24 k-points, spin-polarised, light settings) on 16 vCPUs (Intel Xeon), summing to 3.8 min.", "r²SCAN+rVV10 relaxation, 6 runs (18 atoms): from 37 s (75 k-points, 8 steps) to 80 s (60 k-points, spin-polarised, 10 steps) on 16 vCPUs (Intel Xeon), summing to 5.5 min.", "r²SCAN+rVV10 single point with band energies, 2 runs (18 atoms, 196 k-points, spin-polarised): 63 s (bands at 6 k-points) and 1.9 min (bands at 151 k-points) on 16 vCPUs (Intel Xeon).", "r²SCAN+rVV10 single point with density of states (18 atoms, 45 k-points, 360-point k-mesh for the density of states, spin-polarised): 66 s on 16 vCPUs (Intel Xeon).", "r²SCAN+rVV10+SOC single point with density of states (18 atoms, 45 k-points, 360-point k-mesh for the density of states): 86 s on 16 vCPUs (Intel Xeon).", "Together these used 4.0 vCPU-hours."]}}